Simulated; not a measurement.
{"series": "GaN with 16 X on cation sites, in a cell of 48 formula units, stress-free", "what_changes": "the element X", "about": "These values are gathered from the members' own records, and the series may have further members that aren't given here. A pair of members is compared in the methods that have both. The methods disagree on it if two put it in opposite orders, each by more than any stated margin, and it's otherwise too close to tell if one is within that margin. Signs are counted likewise. A percentage is null where the mean size is within the margin. Agreement between methods doesn't show that they're right.", "quantities": [{"quantity": "the rock salt phase's energy over the wurtzite phase's, in meV per formula unit", "methods_and_checks": ["DFT, from structures that the learned potential PET-MAD proposed. Each semilocal functional has its own relaxations, and any other method is a single point on those of r²SCAN+rVV10. Rock salt's cations are always quasi-random. The nearest checks against measurements follow, for r²SCAN+rVV10. The dopant's share past which rock salt is lower than wurtzite, against where it first appears in films: 33% off on 4 values (mark 25%). This missed our marks. It's 49% against 35 to 40% in AlScN, 37% against 58% in ZnMgO, and 19% against 30% in AlCrN."], "members": [{"member": "Sc", "r²SCAN+rVV10": 352.8, "r²SCAN": 409.2, "PBEsol": 330.5, "LDA": 321.0, "HSE06": 415.4}, {"member": "Y", "note": "Its own record lists a doubt. In r²SCAN, the rock salt phase distorted past our own limit of 0.40 Å rms. In LDA, the rock salt phase distorted past our own limit of 0.40 Å rms.", "r²SCAN+rVV10": 403.4, "PBEsol": 373.4, "HSE06": 454.9}, {"member": "Gd", "note": "No value, as the rock salt phase distorted past our own limit of 0.40 Å rms."}, {"member": "La", "note": "No value, as the rock salt phase distorted past our own limit of 0.40 Å rms."}, {"member": "Lu", "r²SCAN+rVV10": 411.5, "r²SCAN": 458.4, "PBEsol": 388.5, "LDA": 390.9, "HSE06": 468.6}, {"member": "In", "note": "Its own record lists a doubt. In r²SCAN, the rock salt phase distorted past our own limit of 0.40 Å rms. In PBEsol, the rock salt phase distorted past our own limit of 0.40 Å rms.", "r²SCAN+rVV10": 720.5, "LDA": 722.8, "HSE06": 803.5}, {"member": "Er", "note": "Its own record lists a doubt. In r²SCAN, the rock salt phase distorted past our own limit of 0.40 Å rms.", "r²SCAN+rVV10": 415.5, "PBEsol": 386.8, "LDA": 388.6, "HSE06": 472.7}, {"member": "Nd", "note": "No value, as the rock salt phase distorted past our own limit of 0.40 Å rms."}, {"member": "Dy", "note": "Its own record lists a doubt. In r²SCAN, the rock salt phase distorted past our own limit of 0.40 Å rms.", "r²SCAN+rVV10": 429.4, "PBEsol": 402.3, "LDA": 407.3, "HSE06": 479.5}, {"member": "Yb", "note": "Its own record lists a doubt. In r²SCAN, the rock salt phase distorted past our own limit of 0.40 Å rms.", "r²SCAN+rVV10": 398.2, "PBEsol": 376.4, "LDA": 377.8, "HSE06": 457.3}, {"member": "Sb", "note": "No value, as the rock salt phase distorted past our own limit of 0.40 Å rms."}], "agreement": {"margin": 2.0, "all methods": {"on_each_member's_sign": {"agree": 7, "disagree": 0}, "on_each_pair's_order": {"agree": 19, "disagree": 2}}, "HSE06 against r²SCAN+rVV10": {"on_each_member's_sign": {"agree": 7, "disagree": 0}, "on_each_pair's_order": {"agree": 20, "disagree": 1}, "mean_difference": 60.1, "mean_absolute_difference_as_percent_of_the_mean_size": 13.4, "mean_absolute_difference_in_changes_between_members_as_percent_of_their_mean_size": 10.4}, "PBEsol against r²SCAN+rVV10": {"on_each_member's_sign": {"agree": 6, "disagree": 0}, "on_each_pair's_order": {"agree": 13, "disagree": 1, "too_close_to_tell": 1}, "mean_difference": -25.5, "mean_absolute_difference_as_percent_of_the_mean_size": 6.3, "mean_absolute_difference_in_changes_between_members_as_percent_of_their_mean_size": 14.5}, "LDA against r²SCAN+rVV10": {"on_each_member's_sign": {"agree": 6, "disagree": 0}, "on_each_pair's_order": {"agree": 14, "disagree": 1}, "mean_difference": -19.9, "mean_absolute_difference_as_percent_of_the_mean_size": 4.5, "mean_absolute_difference_in_changes_between_members_as_percent_of_their_mean_size": 9.9}, "r²SCAN against r²SCAN+rVV10": {"on_each_member's_sign": {"agree": 2, "disagree": 0}, "on_each_pair's_order": {"agree": 1, "disagree": 0}, "mean_difference": 51.6, "mean_absolute_difference_as_percent_of_the_mean_size": 13.5, "mean_absolute_difference_in_changes_between_members_as_percent_of_their_mean_size": 16.2}}}, {"quantity": "the wurtzite phase's gap, in eV", "methods_and_checks": ["DFT, from structures that the learned potential PET-MAD proposed. Each semilocal functional has its own relaxations, and any other method is a single point on those of r²SCAN+rVV10. The gap counts a defect's level. The nearest checks against measurements follow. The HSE06 gap, against AlScN, AlBN, AlYN and ZnMgO films: 12% off on 13 values (mark 10%); the changes are 39% off; 7 of 8 go the right way. This missed our marks."], "members": [{"member": "Sc", "r²SCAN+rVV10": 2.93, "r²SCAN": 2.94, "PBEsol": 2.49, "LDA": 2.68, "HSE06": 3.74}, {"member": "Y", "r²SCAN+rVV10": 2.26, "r²SCAN": 2.27, "PBEsol": 1.85, "LDA": 2.0, "HSE06": 3.06}, {"member": "Gd", "r²SCAN+rVV10": 2.09, "r²SCAN": 2.1, "PBEsol": 1.67, "LDA": 1.82, "HSE06": 2.9}, {"member": "La", "r²SCAN+rVV10": 1.5, "r²SCAN": 1.52, "PBEsol": 1.12, "LDA": 1.2, "HSE06": 2.29}, {"member": "Lu", "r²SCAN+rVV10": 2.42, "r²SCAN": 2.42, "PBEsol": 1.99, "LDA": 2.2, "HSE06": 3.22}, {"member": "In", "r²SCAN+rVV10": 1.3, "r²SCAN": 1.3, "PBEsol": 0.91, "LDA": 1.08, "HSE06": 2.11}, {"member": "Er", "r²SCAN+rVV10": 2.31, "r²SCAN": 2.32, "PBEsol": 1.88, "LDA": 2.06, "HSE06": 3.1}, {"member": "Nd", "r²SCAN+rVV10": 1.78, "r²SCAN": 1.79, "PBEsol": 1.38, "LDA": 1.51, "HSE06": 2.58}, {"member": "Dy", "r²SCAN+rVV10": 2.22, "r²SCAN": 2.22, "PBEsol": 1.79, "LDA": 1.96, "HSE06": 3.02}, {"member": "Yb", "r²SCAN+rVV10": 2.37, "r²SCAN": 2.37, "PBEsol": 1.94, "LDA": 2.13, "HSE06": 3.16}, {"member": "Sb", "r²SCAN+rVV10": 0.83, "r²SCAN": 0.93, "PBEsol": 0.67, "LDA": 0.71, "HSE06": 1.16}], "agreement": {"margin": 0.03, "all methods": {"on_each_member's_sign": {"agree": 11, "disagree": 0}, "on_each_pair's_order": {"agree": 54, "disagree": 0, "too_close_to_tell": 1}}, "r²SCAN against r²SCAN+rVV10": {"on_each_member's_sign": {"agree": 11, "disagree": 0}, "on_each_pair's_order": {"agree": 55, "disagree": 0}, "mean_difference": 0.0155, "mean_absolute_difference_as_percent_of_the_mean_size": 0.8, "mean_absolute_difference_in_changes_between_members_as_percent_of_their_mean_size": 3.3}, "PBEsol against r²SCAN+rVV10": {"on_each_member's_sign": {"agree": 11, "disagree": 0}, "on_each_pair's_order": {"agree": 54, "disagree": 0, "too_close_to_tell": 1}, "mean_difference": -0.393, "mean_absolute_difference_as_percent_of_the_mean_size": 19.6, "mean_absolute_difference_in_changes_between_members_as_percent_of_their_mean_size": 9.6}, "LDA against r²SCAN+rVV10": {"on_each_member's_sign": {"agree": 11, "disagree": 0}, "on_each_pair's_order": {"agree": 55, "disagree": 0}, "mean_difference": -0.242, "mean_absolute_difference_as_percent_of_the_mean_size": 12.1, "mean_absolute_difference_in_changes_between_members_as_percent_of_their_mean_size": 6.9}, "HSE06 against r²SCAN+rVV10": {"on_each_member's_sign": {"agree": 11, "disagree": 0}, "on_each_pair's_order": {"agree": 55, "disagree": 0}, "mean_difference": 0.757, "mean_absolute_difference_as_percent_of_the_mean_size": 37.8, "mean_absolute_difference_in_changes_between_members_as_percent_of_their_mean_size": 13.6}}}, {"quantity": "the barrier to uniform reversal by the layered hexagonal structure, in meV per formula unit", "methods_and_checks": ["DFT, from structures that the learned potential PET-MAD proposed. Each semilocal functional has its own relaxations, and any other method is a single point on those of r²SCAN+rVV10. A barrier is its top over the starting state, so it leaves out the larger climb from any lower structure on the way. Barriers have no measured values. The nearest checks against measurements follow, for r²SCAN+rVV10. The steepest slope of a uniform reversal's energy against its polarisation, in stress-free cells, against alloy films' coercive fields: 4.0 times as large on 9 values (mark 50%). This missed our marks. In clamped AlScN it's 6 times. Films switch by nuclei and moving walls. That slope's relative changes, against those of coercive fields: the changes are 39% off; 12 of 14 go the right way. This met our marks."], "members": [{"member": "Sc", "r²SCAN+rVV10": 199.7, "r²SCAN": 211.4, "PBEsol": 181.5, "LDA": 180.8, "HSE06": 209.0}, {"member": "Y", "r²SCAN+rVV10": 250.4, "r²SCAN": 256.3, "PBEsol": 225.6, "LDA": 233.3, "HSE06": 252.6}, {"member": "Gd", "r²SCAN+rVV10": 277.5, "r²SCAN": 280.2, "PBEsol": 252.3, "LDA": 262.7, "HSE06": 277.7}, {"member": "La", "note": "No value, as the reversed state had 1 of its 24 columns turn back."}, {"member": "Lu", "r²SCAN+rVV10": 237.1, "r²SCAN": 247.0, "PBEsol": 217.5, "LDA": 221.9, "HSE06": 246.6}, {"member": "In", "r²SCAN+rVV10": 419.7, "r²SCAN": 425.4, "PBEsol": 405.6, "LDA": 422.4, "HSE06": 428.8}, {"member": "Er", "r²SCAN+rVV10": 250.2, "r²SCAN": 258.0, "PBEsol": 227.2, "LDA": 233.4, "HSE06": 257.3}, {"member": "Nd", "note": "No value, as the reversed state had 1 of its 24 columns turn back."}, {"member": "Dy", "r²SCAN+rVV10": 263.8, "r²SCAN": 269.3, "PBEsol": 238.6, "LDA": 246.8, "HSE06": 268.0}, {"member": "Yb", "r²SCAN+rVV10": 238.7, "r²SCAN": 247.9, "PBEsol": 218.8, "LDA": 223.4, "HSE06": 247.9}, {"member": "Sb", "note": "No value, as the reversed state had 2 of its 24 columns turn back."}], "agreement": {"margin": 2.0, "all methods": {"on_each_member's_sign": {"agree": 8, "disagree": 0}, "on_each_pair's_order": {"agree": 26, "disagree": 0, "too_close_to_tell": 2}}, "r²SCAN against r²SCAN+rVV10": {"on_each_member's_sign": {"agree": 8, "disagree": 0}, "on_each_pair's_order": {"agree": 26, "disagree": 0, "too_close_to_tell": 2}, "mean_difference": 7.3, "mean_absolute_difference_as_percent_of_the_mean_size": 2.7, "mean_absolute_difference_in_changes_between_members_as_percent_of_their_mean_size": 5.4}, "PBEsol against r²SCAN+rVV10": {"on_each_member's_sign": {"agree": 8, "disagree": 0}, "on_each_pair's_order": {"agree": 26, "disagree": 0, "too_close_to_tell": 2}, "mean_difference": -21.2, "mean_absolute_difference_as_percent_of_the_mean_size": 8.0, "mean_absolute_difference_in_changes_between_members_as_percent_of_their_mean_size": 7.2}, "LDA against r²SCAN+rVV10": {"on_each_member's_sign": {"agree": 8, "disagree": 0}, "on_each_pair's_order": {"agree": 26, "disagree": 0, "too_close_to_tell": 2}, "mean_difference": -14.0, "mean_absolute_difference_as_percent_of_the_mean_size": 5.5, "mean_absolute_difference_in_changes_between_members_as_percent_of_their_mean_size": 9.3}, "HSE06 against r²SCAN+rVV10": {"on_each_member's_sign": {"agree": 8, "disagree": 0}, "on_each_pair's_order": {"agree": 26, "disagree": 0, "too_close_to_tell": 2}, "mean_difference": 6.35, "mean_absolute_difference_as_percent_of_the_mean_size": 2.4, "mean_absolute_difference_in_changes_between_members_as_percent_of_their_mean_size": 6.5}}}, {"quantity": "the barrier on the lowest free path found, in meV per formula unit", "methods_and_checks": ["DFT, from structures that the learned potential PET-MAD proposed. Each semilocal functional has its own relaxations, and any other method is a single point on those of r²SCAN+rVV10. A barrier is its top over the starting state, so it leaves out the larger climb from any lower structure on the way. On a free path the rows of atoms needn't reverse in step, so its barrier depends on the cell's size. The main method is r²SCAN+rVV10. The other methods have only the saddle that is highest in the main one. Barriers have no measured values. The nearest checks against measurements follow, for r²SCAN+rVV10. The steepest slope of a uniform reversal's energy against its polarisation, in stress-free cells, against alloy films' coercive fields: 4.0 times as large on 9 values (mark 50%). This missed our marks. In clamped AlScN it's 6 times. Films switch by nuclei and moving walls. That slope's relative changes, against those of coercive fields: the changes are 39% off; 12 of 14 go the right way. This met our marks."], "members": [{"member": "Sc", "r²SCAN+rVV10": 88.1, "r²SCAN": 83.5, "PBEsol": 82.1, "LDA": 87.1, "HSE06": 80.9}, {"member": "Y", "r²SCAN+rVV10": 52.6, "r²SCAN": 47.4, "PBEsol": 51.1, "LDA": 55.7, "HSE06": 45.5}, {"member": "Gd", "r²SCAN+rVV10": 49.4, "r²SCAN": 43.6, "PBEsol": 47.6, "LDA": 52.9, "HSE06": 39.2}, {"member": "La", "note": "No value, for a reason that its own record gives."}, {"member": "Lu", "r²SCAN+rVV10": 71.9, "r²SCAN": 68.6, "PBEsol": 68.1, "LDA": 71.8, "HSE06": 62.9}, {"member": "In", "r²SCAN+rVV10": 112.9, "r²SCAN": 106.7, "PBEsol": 105.4, "LDA": 113.0, "HSE06": 104.0}, {"member": "Er", "r²SCAN+rVV10": 64.5, "r²SCAN": 58.6, "PBEsol": 60.8, "LDA": 66.9, "HSE06": 53.2}, {"member": "Nd", "note": "No value, for a reason that its own record gives."}, {"member": "Dy", "r²SCAN+rVV10": 57.6, "r²SCAN": 51.7, "PBEsol": 54.5, "LDA": 60.5, "HSE06": 46.5}, {"member": "Yb", "r²SCAN+rVV10": 66.4, "r²SCAN": 63.3, "PBEsol": 62.6, "LDA": 65.8, "HSE06": 59.4}, {"member": "Sb", "note": "No value, for a reason that its own record gives."}], "agreement": {"margin": 2.0, "all methods": {"on_each_member's_sign": {"agree": 8, "disagree": 0}, "on_each_pair's_order": {"agree": 26, "disagree": 0, "too_close_to_tell": 2}}, "r²SCAN against r²SCAN+rVV10": {"on_each_member's_sign": {"agree": 8, "disagree": 0}, "on_each_pair's_order": {"agree": 27, "disagree": 0, "too_close_to_tell": 1}, "mean_difference": -5.0, "mean_absolute_difference_as_percent_of_the_mean_size": 7.1, "mean_absolute_difference_in_changes_between_members_as_percent_of_their_mean_size": 5.9}, "PBEsol against r²SCAN+rVV10": {"on_each_member's_sign": {"agree": 8, "disagree": 0}, "on_each_pair's_order": {"agree": 27, "disagree": 0, "too_close_to_tell": 1}, "mean_difference": -3.9, "mean_absolute_difference_as_percent_of_the_mean_size": 5.5, "mean_absolute_difference_in_changes_between_members_as_percent_of_their_mean_size": 9.8}, "LDA against r²SCAN+rVV10": {"on_each_member's_sign": {"agree": 8, "disagree": 0}, "on_each_pair's_order": {"agree": 27, "disagree": 0, "too_close_to_tell": 1}, "mean_difference": 1.29, "mean_absolute_difference_as_percent_of_the_mean_size": 2.4, "mean_absolute_difference_in_changes_between_members_as_percent_of_their_mean_size": 9.2}, "HSE06 against r²SCAN+rVV10": {"on_each_member's_sign": {"agree": 8, "disagree": 0}, "on_each_pair's_order": {"agree": 26, "disagree": 0, "too_close_to_tell": 2}, "mean_difference": -8.98, "mean_absolute_difference_as_percent_of_the_mean_size": 12.7, "mean_absolute_difference_in_changes_between_members_as_percent_of_their_mean_size": 8.9}}}, {"quantity": "the polarisation that reverses by the layered hexagonal structure, in μC/cm²", "methods_and_checks": ["DFT, from structures that the learned potential PET-MAD proposed. Each semilocal functional has its own relaxations, and any other method is a single point on those of r²SCAN+rVV10. The nearest checks against measurements follow, for r²SCAN+rVV10. The polarisation, against the remanent one of AlScN, AlBN, AlYN, AlGdN, GaScN and ZnMgO films: 7% off on 15 values (mark 10%); the changes are 37% off; 6 of 6 go the right way. This met our marks."], "members": [{"member": "Sc", "r²SCAN+rVV10": 116.5, "r²SCAN": 116.6, "PBEsol": 116.8, "LDA": 118.7}, {"member": "Y", "r²SCAN+rVV10": 106.0, "r²SCAN": 105.9, "PBEsol": 106.0, "LDA": 107.8}, {"member": "Gd", "r²SCAN+rVV10": 107.5, "r²SCAN": 107.2, "PBEsol": 107.4, "LDA": 109.3}, {"member": "La", "note": "No value, as the reversed state had 1 of its 24 columns turn back."}, {"member": "Lu", "r²SCAN+rVV10": 111.4, "r²SCAN": 111.3, "PBEsol": 111.7, "LDA": 113.8}, {"member": "In", "r²SCAN+rVV10": 124.0, "r²SCAN": 123.3, "PBEsol": 123.9, "LDA": 126.5}, {"member": "Er", "r²SCAN+rVV10": 108.4, "r²SCAN": 108.4, "PBEsol": 108.6, "LDA": 110.4}, {"member": "Nd", "note": "No value, as the reversed state had 1 of its 24 columns turn back."}, {"member": "Dy", "r²SCAN+rVV10": 107.7, "r²SCAN": 107.6, "PBEsol": 107.7, "LDA": 109.7}, {"member": "Yb", "r²SCAN+rVV10": 109.4, "r²SCAN": 109.4, "PBEsol": 109.7, "LDA": 111.6}, {"member": "Sb", "note": "No value, as the reversed state had 2 of its 24 columns turn back."}], "agreement": {"margin": 0.3, "all methods": {"on_each_member's_sign": {"agree": 8, "disagree": 0}, "on_each_pair's_order": {"agree": 27, "disagree": 0, "too_close_to_tell": 1}}, "r²SCAN against r²SCAN+rVV10": {"on_each_member's_sign": {"agree": 8, "disagree": 0}, "on_each_pair's_order": {"agree": 27, "disagree": 0, "too_close_to_tell": 1}, "mean_difference": -0.15, "mean_absolute_difference_as_percent_of_the_mean_size": 0.2, "mean_absolute_difference_in_changes_between_members_as_percent_of_their_mean_size": 4.0}, "PBEsol against r²SCAN+rVV10": {"on_each_member's_sign": {"agree": 8, "disagree": 0}, "on_each_pair's_order": {"agree": 27, "disagree": 0, "too_close_to_tell": 1}, "mean_difference": 0.112, "mean_absolute_difference_as_percent_of_the_mean_size": 0.1, "mean_absolute_difference_in_changes_between_members_as_percent_of_their_mean_size": 3.2}, "LDA against r²SCAN+rVV10": {"on_each_member's_sign": {"agree": 8, "disagree": 0}, "on_each_pair's_order": {"agree": 27, "disagree": 0, "too_close_to_tell": 1}, "mean_difference": 2.11, "mean_absolute_difference_as_percent_of_the_mean_size": 1.9, "mean_absolute_difference_in_changes_between_members_as_percent_of_their_mean_size": 4.8}}}]}